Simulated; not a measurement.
{"formula": "Sr2Cu2AsP", "space_group": "P-6m2", "property": "relaxed structure and formation energy", "method": {"name": "r²SCAN", "program": "our DFT code", "known_error": "On compounds other than oxides and halides in our tests, it missed measured formation enthalpies by 0.06 eV per atom and volumes by 1.6% on average. Its competing phases and elements may have used one too. Put on one zero, their energies agreed within 0.13 meV per atom in nine of ten, but about one magnetic run in fifty ended in another state."}, "notes": ["A learned potential took the relaxation's first steps, and DFT finished it. No distortion of lower symmetry was looked for, except any that an order of spins or orbitals brings, so the crystal may be unstable against one.", "The hull is built from a list of measured and predicted phases of these elements, in the same method. Most of those were relaxed by a learned potential and then loosely by DFT, which in a few left the potential's cell as it was.", "In our tests the cohesive energies of 22 transition metals missed by 0.4 eV per atom on average, and a compound carries its elements' errors in proportion.", "A label such as Cu1 counts that element's sites, in the structure's order.", "Our list of phases has no other structure of this formula, so none was compared."], "caution": "Some of these results are doubtful; see the notes after them.", "values": {"formation_energy_eV_per_atom": -0.945, "energy_above_hull_meV_per_atom": 7, "cohesive_energy_eV_per_atom": 3.88, "band_gap_eV": 0.0, "states_at_fermi_level_per_eV_per_atom": 0.03, "unenhanced_sommerfeld_coefficient_mJ_per_K2_per_mol_of_atoms": 0.08, "density_g_per_cm3": 5.25, "volume_Å3_per_atom": 21.52, "magnetic_order": "none", "dimensions_of_bonding": 3, "is_polar": false, "nearest_neighbours_Å": {"Cu–As": 2.41, "Cu–P": 2.41, "Sr–Cu": 3.2}, "neighbours": {"Sr": "6 Cu (3 at 3.20 and 3 at 3.24 Å), 3 P at 3.20 Å and 3 As at 3.24 Å [SrP₃As₃ octahedron, angles 80 to 99°]", "Cu1": "3 P at 2.41 Å and 6 Sr at 3.20 Å [CuP₃ trigonal plane]", "Cu2": "3 As at 2.41 Å and 6 Sr at 3.24 Å [CuAs₃ trigonal plane]", "As": "3 Cu at 2.41 Å and 6 Sr at 3.24 Å", "P": "3 Cu at 2.41 Å and 6 Sr at 3.20 Å"}, "lowest_mixture_of_other_formulas": [{"formula": "SrCuAs", "space_group": "P6_3/mmc", "share_of_atoms": 0.5, "formation_energy_eV_per_atom": -0.944, "structure_is_from": "the Materials Project"}, {"formula": "SrCuP", "space_group": "P6_3/mmc", "share_of_atoms": 0.5, "formation_energy_eV_per_atom": -0.958, "structure_is_from": "the Materials Project"}], "energy_above_that_mixture_meV_per_atom": 7}, "structure": {"cell": {"a": 4.178, "c": 8.54}, "sites": [["Sr", "2g", 0, 0, 0.2462], ["Cu", "1c", "1/3", "2/3", 0], ["Cu", "1f", "2/3", "1/3", 0.5], ["As", "1d", "1/3", "2/3", 0.5], ["P", "1e", "2/3", "1/3", 0]], "relaxed_in": "r²SCAN", "before_relaxation": {"source": "a calculated one from the Open Quantum Materials Database", "space_group": "P-6m2", "cell": {"a": 4.209, "c": 8.542}, "sites": [["Sr", "2g", 0, 0, 0.246], ["Cu", "1c", "1/3", "2/3", 0], ["Cu", "1f", "2/3", "1/3", 0.5], ["As", "1d", "1/3", "2/3", 0.5], ["P", "1e", "2/3", "1/3", 0]]}}, "repeats": [{"of": "relaxation and ground state", "report": ["VASP relaxed Sr₂Cu₂AsP again in r²SCAN, from our DFT code's structure but with its own starting spins, with VASP's own PAW files and energies of the elements. Our DFT code's values are in brackets.", "It has space group P-6m2, with a = 4.178 Å (4.178 Å), c = 8.525 Å (8.540 Å), and no atom shifted by more than 0.002 Å within the cell.", "Formation energy: −0.949 eV per atom (−0.945).", "Volume: 21.48 Å³ per atom (21.52).", "Gap: 0.00 eV (0.00)."], "run_times": {"this_calculation": ["The learned potential PET-OMat, finite-difference Hessian to precondition DFT's relaxation, 2 runs (6 atoms): 8 to 10 s each on 4 vCPUs (AMD EPYC)."]}}], "notes_on_the_results": {"notes": ["The states at the Fermi level are averaged over about 0.1 eV. Its bands overlap so little that this average may be what gives it most of them, so they and the Sommerfeld coefficient are only rough.", "Through its 3 As and 3 P, Sr shares faces with 2 Sr, edges with 6 Sr and 6 Cu, and corners with 12 Sr (Sr–P/As–Sr 136°) and 6 Cu. Through its 3 P, Cu1 shares edges with 6 Sr, and corners with 6 Sr and 6 Cu (Cu–P–Cu 120°). Through its 3 As, Cu2 shares edges with 6 Sr, and corners with 6 Sr and 6 Cu (Cu–As–Cu 120°).", "The formation energy is relative to fcc Sr (ferromagnetic in r²SCAN, unlike the real metal; the moments lower that metal by about 8 meV per Sr atom), fcc Cu, black As (not its usual form) and black P (measured enthalpies usually start from red P or else from white P, which lies higher).", "No lower state came from starting with parallel spins.", "It has no gap, as the valence and conduction bands overlap, by at least 0.03 eV.", "Its bands, in r²SCAN, touch or overlap only slightly, and that functional can close a real gap."]}, "run_times": {"relaxation_and_ground_state": ["The learned potential PET-MAD, first guess at the structure, which DFT may not use (6 atoms): 11 s on 4 vCPUs (Intel Xeon).", "Our DFT code, r²SCAN single point, 5 runs (6 atoms): from 8 s (324 k-points, light settings) to 19 s (324 k-points, spin-polarised, light settings) on 4 vCPUs (AMD EPYC), summing to 67 s.", "Our DFT code, r²SCAN relaxation (6 atoms, 405 k-points, 4 steps): 14 s on 4 vCPUs (AMD EPYC).", "Our DFT code, r²SCAN single point with band energies, 2 runs (6 atoms, 500 k-points): 14 s (bands at 8 k-points) and 30 s (bands at 158 k-points) on 4 vCPUs (AMD EPYC).", "Our DFT code, r²SCAN single point with band energies (6 atoms, 500 k-points, bands at 427 k-points): 15 s on 16 vCPUs (AMD EPYC).", "Together these used 13 vCPU-minutes."]}}